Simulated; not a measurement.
{"formula": "C18H13NO", "space_group": "C2/c", "property": "band gap", "method": {"name": "HSE06, without phonons or spin–orbit coupling, but for the values that name the coupling", "program": "dft", "known_error": ""}, "notes": ["HSE06's band edges were sought on its k-mesh, at points where the ground state's bands lie at or near their edges, and where its own levels pointed to a narrower gap. So a place that symmetry doesn't fix is usually taken from those bands, and is only rough.", "Coordinates of k are in the reciprocal axes of the conventional cell."], "values": {"band_gap_eV": 3.32, "gap_type": "indirect, but nearly direct", "valence_top_at": "near k = (0.33, 0, 0)", "conduction_bottom_at": "near k = (0.63, 0, −0.62)", "least_direct_gap_eV": 3.34, "least_direct_gap_at": "near k = (0.63, 0, −0.62)", "band_gap_with_spin_orbit_eV": 3.32}, "structure": {"cell": {"a": 14.212, "b": 10.575, "c": 10.217, "beta": 127.08}, "sites": [["C", "4e", 0, 0.0812, 0.25], ["C", "4e", 0, 0.8183, 0.25], ["C", "8f", 0.067, 0.4841, 0.218], ["C", "8f", 0.0683, 0.3833, 0.717], ["C", "8f", 0.0673, 0.0152, 0.3976], ["C", "8f", 0.068, 0.1163, 0.898], ["C", "8f", 0.1321, 0.4148, 0.1839], ["C", "8f", 0.1371, 0.3233, 0.6801], ["C", "8f", 0.1997, 0.4757, 0.1455], ["C", "8f", 0.2017, 0.6067, 0.1437], ["H", "4e", 0, 0.1838, 0.25], ["H", "8f", 0.1207, 0.0652, 0.5135], ["H", "8f", 0.1214, 0.1679, 1.0126], ["H", "8f", 0.1269, 0.3126, 0.1846], ["H", "8f", 0.1382, 0.2211, 0.6776], ["H", "8f", 0.2487, 0.4212, 0.1151], ["H", "8f", 0.2524, 0.3447, 0.6116], ["O", "4e", 0, 0.4174, 0.25], ["N", "4e", 0, 0.6832, 0.25]], "relaxed_in": "r²SCAN+rVV10", "starting_structure": "a measured one from the Crystallography Open Database"}, "ground_state": {"method": "r²SCAN+rVV10", "program": "dft", "energy_above_hull_meV_per_atom": 206, "band_gap_eV": 2.55, "magnetic_order": "none"}, "notes_on_the_results": {"notes": ["Spin–orbit coupling doesn't change the gap in r²SCAN on this structure, and so is taken not to change HSE06's.", "The remaining notes are on the crystal's structure and ground state.", "Its volume ends 6% smaller than in the measured structure from which it began. The calculation leaves out thermal and zero-point expansion."]}, "run_times": {"this_property": ["HSE06 single point with band energies (66 atoms, 18 k-points, bands at 6 k-points): 32 s on 32 vCPUs (AMD EPYC).", "r²SCAN single point, 2 runs (66 atoms): 7 s (18 k-points) and 28 s (72 k-points) on 16 vCPUs.", "r²SCAN single point with band energies, 3 runs (66 atoms, 18 k-points): from 11 s (bands at 17 k-points) to 34 s (bands at 70 k-points) on 16 vCPUs (AMD EPYC), summing to 60 s.", "r²SCAN+SOC single point with band energies (66 atoms, 18 k-points, with a search for the band edges over many further k-points): 22 s on 16 vCPUs (AMD EPYC).", "Together these used 48 vCPU-minutes.", "Of these, the runs added for a study of the band edges with spin–orbit coupling (methods run: r²SCAN, r²SCAN+SOC) used 31 vCPU-minutes.", "A calculation may also rest on runs that weren't added for it."]}}